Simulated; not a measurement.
{"formula": "Sr4Nb2O9", "space_group": "Immm", "property": "relaxed structure and formation energy", "method": {"name": "r²SCAN", "program": "dft", "known_error": "On oxides and halides in our tests, it missed measured formation enthalpies by 0.07 eV per atom and volumes by 1% on average. Its competing phases and elements may have used any of our builds. Put on one zero, their energies agreed within 0.13 meV per atom in nine of ten, but about one magnetic run in fifty ended in another state."}, "notes": ["A learned potential took the relaxation's first steps, and DFT finished it. No distortion of lower symmetry was looked for, except any that an order of spins or orbitals brings, so the crystal may be unstable against one.", "The hull is built from a list of measured and predicted phases of these elements, in the same method. Most of those were relaxed by a learned potential and then loosely by DFT, which in a few left the potential's cell as it was.", "In our tests the cohesive energies of 22 transition metals missed by 0.4 eV per atom on average, and a compound carries its elements' errors in proportion.", "A label such as Sr1 counts that element's sites, in the structure's order.", "The formation energy is relative to fcc Sr (ferromagnetic in r²SCAN, unlike the real metal; the moments lower that metal by about 8 meV per Sr atom), bcc Nb and O₂ molecules.", "In a wide-gap oxide of Ti, V, Nb, Ta, Mo or W, the gap in r²SCAN is typically 0 to 15% below the measured edge of absorption, by our tests."], "values": {"formation_energy_eV_per_atom": -3.115, "energy_above_hull_meV_per_atom": 67, "cohesive_energy_eV_per_atom": 6.16, "band_gap_eV": 3.36, "gap_is_direct": true, "least_direct_gap_eV": 3.36, "density_g_per_cm3": 4.99, "volume_Å3_per_atom": 15.08, "magnetic_order": "none", "dimensions_of_bonding": 3, "is_polar": false, "nearest_neighbours_Å": {"Nb–O": 1.88, "Sr–O": 2.37}, "neighbours": {"Sr1": "12 O (2 at 2.56 and 10 at 2.88 to 3.04 Å, the nearest two 165° apart) [SrO₁₂ cuboctahedron]", "Sr2": "6 O (2 at 2.37, 2 at 2.41 and 2 at 2.42 Å) [SrO₆ octahedron, angles 75 to 103°]", "Sr3": "9 O at 2.64 to 2.95 Å", "Nb1 and Nb2": "6 O at 1.95 to 2.08 Å [NbO₆ octahedron]", "Nb3": "6 O (2 at 1.88, 2 at 1.91 and 2 at 2.27 Å) [NbO₆ octahedron, uneven bonds, angles 79 to 103°]", "O1": "2 Nb at 2.04 and 2.08 Å (180° apart) and 4 Sr (2 at 2.66 and 2 at 2.95 Å)", "O2": "1 Nb at 1.91 Å and 4 Sr (1 at 2.37, 1 at 2.56 and 2 at 2.95 Å)", "O3": "2 Nb at 1.96 and 2.27 Å (180° apart) and 4 Sr (2 at 2.64 and 2 at 3.04 Å)", "O4": "1 Nb at 1.88 Å and 3 Sr (1 at 2.42 and 2 at 2.86 Å)", "O5": "1 Nb at 1.95 Å and 5 Sr (1 at 2.41 and 4 at 2.88 Å)"}, "shortest_distances_of_other_pairs_Å": {"Sr–Nb": 3.26, "Sr–Sr": 3.73}, "lowest_mixture_of_other_formulas": [{"formula": "Sr6Nb2O11", "space_group": "P1", "share_of_atoms": 0.543, "formation_energy_eV_per_atom": -3.145, "structure_is_from": "Alexandria"}, {"formula": "Sr5Nb4O15", "space_group": "P-3c1", "share_of_atoms": 0.457, "formation_energy_eV_per_atom": -3.215, "structure_is_from": "the Materials Project"}], "energy_above_that_mixture_meV_per_atom": 62}, "structure": {"cell": {"a": 5.892, "b": 8.229, "c": 18.664}, "sites": [["Sr", "4g", 0, 0.2354, 0], ["Sr", "4i", 0, 0, 0.172], ["Sr", "8l", 0, 0.2301, 0.3578], ["Nb", "2b", 0, 0.5, 0.5], ["Nb", "2c", 0.5, 0.5, 0], ["Nb", "4j", 0.5, 0, 0.3375], ["O", "4h", 0, 0.2475, 0.5], ["O", "8l", 0, 0.2758, 0.136], ["O", "8m", 0.2304, 0, 0.4246], ["O", "8m", 0.2509, 0, 0.2746], ["O", "8m", 0.2717, 0, 0.0753]], "relaxed_in": "r²SCAN", "before_relaxation": {"source": "a calculated one from the Materials Project", "space_group": "Immm", "cell": {"a": 6.006, "b": 8.306, "c": 18.855}, "sites": [["Sr", "4g", 0, 0.2449, 0], ["Sr", "4i", 0, 0, 0.1712], ["Sr", "8l", 0, 0.2322, 0.3604], ["Nb", "2b", 0, 0.5, 0.5], ["Nb", "2c", 0.5, 0.5, 0], ["Nb", "4j", 0.5, 0, 0.3354], ["O", "4h", 0, 0.248, 0.5], ["O", "8l", 0, 0.2762, 0.1351], ["O", "8m", 0.2292, 0, 0.4245], ["O", "8m", 0.2521, 0, 0.2732], ["O", "8m", 0.276, 0, 0.0765]]}}, "notes_on_the_results": {"notes": ["Through its 12 O, Sr1 shares faces with 8 Sr and 6 Nb, and corners with 10 Sr. Through its 6 O, Sr2 shares faces with 2 Sr, edges with 6 Sr, and corners with 6 Nb. Through its 9 O, Sr3 shares faces with 3 Sr and 4 Nb, edges with 4 Sr, and corners with 7 Sr. Through its 6 O, Nb1 shares faces with 8 Sr, and corners with 4 Sr and 2 Nb (Nb–O–Nb 180°). Through its 6 O, Nb2 shares faces with 8 Sr, and corners with 6 Nb (Nb–O–Nb 180°). Through its 6 O, Nb3 shares faces with 6 Sr, and corners with 4 Sr and 2 Nb (Nb–O–Nb 180°).", "The crystal lies 67 meV per atom above another structure of this formula, one from the Materials Project in space group P6_3/m. That structure has a formation energy of −3.182 eV per atom and 15.7 Å³ per atom, and is listed with 30 atoms in its primitive cell. On its own mesh of k-points, that structure's gap is 4.3 eV in r²SCAN.", "No moments survive from a start with parallel spins.", "The band gap is direct, at Γ."]}, "run_times": {"relaxation_and_ground_state": ["The learned potential PET-MAD, first guess at the structure, which DFT may not use (30 atoms): 13 s on 4 vCPUs (Intel Xeon).", "r²SCAN single point (30 atoms, 24 k-points, spin-polarised): 22 s on 4 vCPUs (AMD EPYC).", "r²SCAN single point (30 atoms, 96 k-points): 13 s on 16 vCPUs (AMD EPYC).", "r²SCAN relaxation (30 atoms, 24 k-points, 5 steps): 7 s on 16 vCPUs (AMD EPYC).", "r²SCAN single point with band energies, 2 runs (30 atoms, 24 k-points): 9 s (bands at 13 k-points) and 18 s (bands at 59 k-points) on 16 vCPUs (AMD EPYC).", "Together these used 15 vCPU-minutes."]}}